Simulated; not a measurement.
{"formula": "Al2O3", "space_group": "P2_1/m", "property": "band gap", "method": {"name": "HSE06, without phonons or spin–orbit coupling, but for the values that name the coupling", "program": "dft", "known_error": "In our tests on crystals other than halides to which it gave 4 to 6 eV, HSE06 missed 14 measured band gaps by 0.4 eV on average, nearly always too narrow, and 28 edges of absorption by as much, either way."}, "notes": ["HSE06's band edges were sought on its k-mesh, at points where the ground state's bands lie at or near their edges, and where its own levels pointed to a narrower gap. So a place that symmetry doesn't fix is usually taken from those bands, and is only rough.", "Coordinates of k are in the reciprocal axes of the conventional cell."], "structure": {"cell": {"a": 7.397, "b": 2.862, "c": 14.862, "beta": 102.5}, "sites": [["Al", "2e", 0.0049, 0.25, 0.3342], ["Al", "2e", 0.3659, 0.25, 0.6448], ["Al", "2e", 0.4303, 0.25, 0.1788], ["Al", "2e", 0.6349, 0.25, 0.5638], ["Al", "2e", 0.6722, 0.25, 0.9961], ["Al", "2e", 0.9904, 0.25, 0.8561], ["O", "2e", 0.1767, 0.25, 0.9511], ["O", "2e", 0.3639, 0.25, 0.517], ["O", "2e", 0.4312, 0.25, 0.3564], ["O", "2e", 0.4467, 0.25, 0.7696], ["O", "2e", 0.4825, 0.25, 0.0654], ["O", "2e", 0.7608, 0.25, 0.8748], ["O", "2e", 0.7894, 0.25, 0.3583], ["O", "2e", 0.877, 0.25, 0.6228], ["O", "2e", 0.9944, 0.25, 0.2116]], "relaxed_in": "r²SCAN", "starting_structure": "a calculated one from the Alexandria database"}, "values": {"band_gap_eV": 5.65, "gap_type": "indirect", "valence_top_at": "near k = (0.51, 0.12, −0.4)", "conduction_bottom_at": "Γ", "least_direct_gap_eV": 5.7, "least_direct_gap_at": "Γ", "band_gap_with_spin_orbit_eV": 5.65}, "measured": ["Measured on Al2O3 (R-3c): band gap 9.57 eV (at an unstated temperature, by vacuum ultraviolet spectroscopy).", "Measured on Al2O3 (corundum, R-3c): band gap 9.1 eV (300 K, normal-incidence specular reflectance).", "Measured on Al2O3 (R-3c): band gap 9.6 eV (XPS valence edge plus core-level electron energy loss onset).", "Measured on Al2O3 (phase not stated): band gap 8.86 eV (perpendicular).", "Measured on Al2O3 (sapphire, R-3c): band gap 8.86 eV (perpendicular orientation).", "Measured on Al2O3 (alpha (corundum), R-3c): optical gap 8.7 eV (optical absorption)."], "ground_state": {"method": "r²SCAN", "program": "dft", "energy_above_hull_meV_per_atom": 93, "band_gap_eV": 4.64, "magnetic_order": "none"}, "notes_on_the_results": {"notes": ["Spin–orbit coupling doesn't change the gap in r²SCAN on this structure, and so is taken not to change HSE06's.", "The remaining notes are on the crystal's structure and ground state.", "The crystal lies 93 meV per atom above another structure of this formula, a measured one (COD 2300448) in space group R-3c."]}, "run_times": {"this_property": ["HSE06 single point with band energies (30 atoms, 24 k-points, bands at 3 k-points): 27 s on 16 vCPUs (Intel Xeon).", "r²SCAN+SOC single point with band energies (30 atoms, 30 k-points, with a search for the band edges over many further k-points): 30 s on 16 vCPUs (Intel Xeon).", "Together these used 15 vCPU-minutes.", "Of these, the runs added for a study of the band edges with spin–orbit coupling (methods run: r²SCAN+SOC) used 8.0 vCPU-minutes.", "A calculation may also rest on runs that weren't added for it."]}}